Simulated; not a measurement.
{"formula": "YNbAl", "space_group": "P4/nmm", "property": "Bader charges", "method": {"name": "r²SCAN, with Bader's analysis of the density", "program": "our DFT code", "known_error": "In our tests on over 100 crystals, our DFT code's and VASP's mean charges of an element differed by 0.01 e in the median, and by about 0.3 e at most, in perchlorates, where our DFT code's match a calculation with all the electrons."}, "notes": ["A Bader charge is not an oxidation state: in a salt it's usually smaller, and in an alloy it also counts how the atoms share the space.", "Our own script averages the atoms' charges, and gives any maximum of the density on a bond between two like atoms of a non-metal or metalloid to those atoms.", "Electrons between the atoms, as in an electride, count as an atom's unless the density has a maximum there."], "structure": {"origin_choice": 2, "cell": {"a": 4.095, "c": 8.141}, "sites": [["Y", "2c", 0.25, 0.25, 0.3413], ["Nb", "2a", 0.75, 0.25, 0], ["Al", "2c", 0.25, 0.25, 0.7606]], "relaxed_in": "r²SCAN", "starting_structure": "a calculated one from the Alexandria database"}, "values": {"mean_charges_e": {"Y": 1.51, "Nb": -0.11, "Al": -1.4}, "mean_basin_volumes_Å3": {"Y": 18.2, "Nb": 21.4, "Al": 28.6}}, "ground_state": {"method": "r²SCAN", "program": "our DFT code", "energy_above_hull_meV_per_atom": 74, "magnetic_order": "none"}, "run_times": {"this_property": ["Our DFT code, r²SCAN single point with Bader charges (6 atoms, 648 k-points): 15 s on 4 vCPUs (AMD EPYC)."]}}